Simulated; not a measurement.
{"formula": "LiBaGaN2", "space_group": "C2/m", "property": "spin–orbit splittings at the band edges", "method": {"name": "r²SCAN with spin–orbit coupling", "program": "dft", "known_error": "In our tests on 11 semiconductors with no atom heavier than tellurium, r²SCAN's split-off energies were typically 5% under the measured ones (in Carrier and Wei, arXiv:cond-mat/0403409), while its gaps are usually too narrow, and its spin splittings have had only one test against measurement (Sakano et al., arXiv:1205.3005)."}, "notes": ["The bands, and so the gap, were made self-consistent with spin–orbit coupling, with no atom moved.", "The crystal has an inversion, which with time reversal keeps every level twofold, so no band's spins are split.", "The remaining notes are on the crystal's structure and ground state.", "The gap in r²SCAN is typically 20 to 30% too narrow, by our tests."], "values": {"r²SCAN_gap_without_the_coupling_eV": 1.25, "r²SCAN_gap_with_the_coupling_eV": 1.25, "valence_top_at": "Γ", "conduction_bottom_at": "Γ", "valence_spin_splitting_meV": 0, "valence_spin_splitting_coefficient_α_eV_Å": 0, "conduction_spin_splitting_meV": 0, "conduction_spin_splitting_coefficient_α_eV_Å": 0}, "structure": {"cell": {"a": 10.931, "b": 3.463, "c": 7.66, "beta": 99.41}, "sites": [["Li", "4i", 0.1841, 0, 0.0461], ["Ba", "4i", 0.1567, 0, 0.6644], ["Ga", "4i", 0.4451, 0, 0.8343], ["N", "4i", 0.1189, 0, 0.2908], ["N", "4i", 0.3779, 0, 0.0703]], "relaxed_in": "r²SCAN", "starting_structure": "a calculated one from the Alexandria database"}, "ground_state": {"method": "r²SCAN", "program": "dft", "energy_above_hull_meV_per_atom": 53, "magnetic_order": "none"}, "notes_on_the_results": {"notes": ["Without the coupling, neither edge is a threefold level that lies clear of the other bands, so no split-off energy is given."]}, "run_times": {"this_property": ["r²SCAN+SOC single point with band energies (10 atoms, 81 k-points, with a search for the band edges over many further k-points): 9 s on 16 vCPUs (Intel Xeon)."]}}